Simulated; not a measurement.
{"formula": "TlGeF5", "space_group": "C2/c", "property": "electric field gradients and quadrupole couplings", "method": {"name": "r²SCAN", "program": "dft", "known_error": "In our tests on 74 crystals, 83 quadrupole couplings of various elements lay typically 10% from the measured ones, and within 25% four times in five, though small ones can be far off."}, "notes": ["The gradients are for atoms at rest. Vzz is the tensor's principal value of largest size. A coupling is the size of eQVzz/h, for the isotope's tabulated quadrupole moment Q (Stone, IAEA, INDC(NDS)-0833, 2021). A site's number counts its element's sites in the structure's order.", "Spin–orbit coupling is left out, which can move the gradients at and beside Tl. In our tests it moved some heavy elements' by next to nothing, and Bi's in Bi₂Se₃ by over half.", "We haven't compared a gradient at Tl with measurement, so the known error doesn't cover it.", "The remaining notes are on the crystal's structure and ground state.", "Without spin–orbit coupling, the gap in r²SCAN of a halide of Tl or Pb is typically about 10% too narrow.", "With spin–orbit coupling a gap in r²SCAN is usually too narrow, so it needn't be nearer the real one than the gap without."], "caution": "Some of these results are doubtful; see the notes after them.", "values": {"sites": {"Tl": {"Vzz_1e21_V_per_m2": -0.98, "asymmetry": 0.96}, "Ge": {"Vzz_1e21_V_per_m2": 15.6, "asymmetry": 0.03, "Vzz_axis": "towards a neighbouring F", "isotope": "73Ge", "quadrupole_coupling_size_MHz": 73.9, "highest_NQR_line_MHz": 12.3}, "F1": {"Vzz_1e21_V_per_m2": 16.6, "asymmetry": 0.2}, "F2": {"Vzz_1e21_V_per_m2": 15.7, "asymmetry": 0.18}, "F3": {"Vzz_1e21_V_per_m2": 15.4, "asymmetry": 0.21}}}, "structure": {"cell": {"a": 7.711, "b": 7.693, "c": 7.398, "beta": 92.88}, "sites": [["Tl", "4e", 0, 0.4747, 0.25], ["Ge", "4a", 0, 0, 0], ["F", "4e", 0, 0.0655, 0.25], ["F", "8f", 0.0573, 0.2159, 0.5574], ["F", "8f", 0.2225, 0.0548, 0.9967]], "relaxed_in": "r²SCAN", "starting_structure": "a calculated one from the Alexandria database"}, "ground_state": {"method": "r²SCAN", "program": "dft", "energy_above_hull_meV_per_atom": 0, "magnetic_order": "none"}, "notes_on_the_results": {"notes": ["Among the atoms of Ge, Vzz lies along 2 different directions.", "By Löwdin's projections, Ge's p orbital along the axis of Vzz holds 0.45 electrons, and the two across it 0.46 each on average. These counts move charge from anions to cations, so they compare only between sites with like neighbours, and to about 0.03 electron. In our tests an imbalance of under 0.2 electron followed the gradient poorly.", "Where the asymmetry is near 1, Vzz's sign and axis say little."]}, "run_times": {"this_property": ["r²SCAN single point with electric field gradients (14 atoms, 192 k-points): 12 s on 16 vCPUs (Intel Xeon).", "r²SCAN single point (14 atoms, 192 k-points): 10 s on 16 vCPUs (Intel Xeon).", "Together these used 5.9 vCPU-minutes."]}}